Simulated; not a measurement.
{"formula": "Rb2Cu3ZnF12", "space_group": "R-3m", "property": "orbital make-up of the electronic states", "method": {"name": "r²SCAN, with Löwdin's projections of the states", "program": "our DFT code", "known_error": "In our tests on 61 crystals, our DFT code and VASP agreed within 0.05 eV on a centre and 1 point on a share nine times in ten, but another choice of orbitals often changes a share by 10 to 60% of itself, and typically moves a centre by 0.1 eV, or by 0.3 for an early metal's d and 0.7 for a metal's p."}, "notes": ["Our DFT code projects the states on free atoms' orbitals, made orthogonal by Löwdin's method, and our own script averages over energy, so counts and shares are approximate.", "A shell's centre is the mean energy of the middle 80% of its filled states, over all its element's atoms, and its marks are the means around their 10% and 90% points. Its count includes its share of the bonds, so a formally empty shell has one too.", "What a shell has below the lowest energy that is counted, as in the 2s bands of N, O and F, is left out, so its count can be short.", "In our tests against measurement (in arXiv:1505.05245 and arXiv:2007.11150), r²SCAN put the d states of Zn and Cd 1.6 to 3.2 eV too high.", "Energies are from the Fermi level, and states are counted down to −12 eV, or −17 for Rb 4p and Zn 3d. A shell may have gaps between its marks, so its centre is a mean and needn't be a level. Weight in a distant band can pull a mark far out, and the centre too.", "Densities of states are of both spins, and are converged to about 5%, except beside narrow peaks and in dips. Those at the Fermi level are averaged over about 0.1 eV, so beside a steep edge they take in its tail.", "The empty d shell of Rb isn't projected on, though those of Ca, Sr and Ba are. So the other atoms' figures take in part of that weight, and can read up to about a fifth higher than they would beside one of those three.", "The rest of the states lies in shells that aren't named, such as most elements' outer s, or in no orbital, as between the atoms. Most metals' empty p shells aren't projected on, so their neighbours' counts and shares take in part of that weight.", "These states are calculated without spin–orbit coupling, which would split Rb 4p.", "The remaining notes are on the crystal's structure and ground state.", "Without a U, r²SCAN can turn an insulating oxide or halide with moments into a metal.", "r²SCAN can give a metal moments that are too large, or that the real one lacks, and can choose the wrong order."], "caution": "The crystal's structure or ground state is in some doubt; see the notes after the results.", "values": {"filled_shells": {"Rb 4p": {"electrons_per_atom": 6.0, "centre_eV": -9.32, "lower_mark_eV": -9.4, "upper_mark_eV": -9.2}, "Cu 3d": {"electrons_per_atom": 8.8, "centre_eV": -3.93, "lower_mark_eV": -6.4, "upper_mark_eV": -1.9}, "Zn 3d": {"electrons_per_atom": 9.9, "centre_eV": -4.14, "lower_mark_eV": -5.9, "upper_mark_eV": -2.0}, "F 2p": {"electrons_per_atom": 5.7, "centre_eV": -3.95, "lower_mark_eV": -6.3, "upper_mark_eV": -2.2}}, "states_at_the_fermi_level_per_eV_per_atom": 0.24, "mean_states_per_eV_per_atom_in_ranges_from_the_fermi_level": {"−1.5 to 0 eV": 0.087, "−0.3 to 0 eV": 0.14, "0 to 0.3 eV": 0.18, "0 to 1.5 eV": 0.18}, "shares_at_the_fermi_level_percent": {"Cu 3d": 64, "F 2p": 34, "the rest": 3}, "states_at_the_fermi_level_per_eV_per_atom_of_its_element": {"Cu 3d": 0.93, "Zn 3d": 0.004, "F 2p": 0.12}}, "structure": {"cell": {"a": 7.217, "c": 17.346}, "sites": [["Rb", "6c", 0, 0, 0.3752], ["Cu", "9d", 0.5, 0, 0.5], ["Zn", "3a", 0, 0, 0], ["F", "18h", 0.1298, 0.8702, 0.1863], ["F", "18h", 0.1369, 0.8631, 0.9395]], "relaxed_in": "r²SCAN", "starting_structure": "a calculated one from the Alexandria database"}, "ground_state": {"method": "r²SCAN", "program": "our DFT code", "energy_above_hull_meV_per_atom": 0, "magnetic_order": "ferrimagnetic", "kind_of_order_is_decided_in_this_method": false}, "notes_on_the_results": {"notes": ["Within 1.5 eV of the Fermi level the density of states, per eV and atom and averaged over about 0.1 eV, is highest (0.49) at +0.70 eV. It stays above half of that from +0.48 to +0.93 eV. Within 1.5 eV of the Fermi level it is lowest (0.000) at the upper end of that range.", "The remaining notes are on the crystal's structure and ground state.", "The magnetic order is undecided, since the lowest states are too close to rank with confidence.", "In its magnetic order, a distortion strains the crystal by up to 1.0% and shifts atoms by up to 0.02 Å, which is averaged out in the structure that is given.", "The ground state's Fermi level lies about 0.4 eV above a gap of about 0.4 eV, with 1 electron between them for every 18 atoms."]}, "run_times": {"this_property": ["Our DFT code, r²SCAN single point with density of states (18 atoms, 6×6×6 k-mesh, 11×11×11 k-mesh for the density of states, spin-polarised): 2.2 min on 16 vCPUs (Intel Xeon)."]}}